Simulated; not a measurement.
{"material": "amorphous SiO₂/largely crystalline HfO₂ with an oxide layer of 50% Li and 50% Nb", "family": "dipole layers between amorphous silica and largely crystalline hafnia", "design": {"dopant": "Li", "codopant": "Nb", "share": 50}, "added_cations_1e14_per_cm2": {"Li": 3.63, "Nb": 3.63}, "method": "Learned potentials made this structure. NEP89 quenched the two films, and PET-MAD relaxed them, and then, with every mass set to 25 u, melted the middle of the stack at 5000 K, held it at 3200 K for 4.5 ps, cooled it to 1400 K in 9 ps and then to 100 K, and relaxed it. r²SCAN at 500 eV (PAW, Γ point, dipole correction) then relaxed it for up to 12 steps, towards 0.12 eV/Å. Atoms tagged 0 stayed where the potentials put them, and those tagged 2 moved as one body. The undoped stacks' and crystalline oxides' values were calculated beforehand in the DFT code, with the same PAW files. A threshold shift is the vacuum step of a blank, which is the same stack with a layer of HfO₂, less this stack's.", "check_against_measurements": "This method missed its check: for six elements, differences between mean shifts were 0.32 V off, where 0.25 was allowed and predicting no change gives 0.44. That supports a large change's direction, and not its size. The other quantities are unchecked. No measured shift was compared for Li. No measured shift was compared for Nb.", "limits": "There is no silicon channel, gate metal or fixed charge, and the layer was put at the interface by hand. The potentials have no explicit long-range electrostatics. PET-MAD's energies favour large dipoles more than r²SCAN's do, so it probably exaggerates differences between layers. The slab's free faces can set its gap. The melt's height is fixed by an assumed volume for each oxide, which the added thickness mostly repeats.", "note": "This is one small glass. Its step scatters from glass to glass by 0.6 to 1.2 V, depending on the layer, so only the mean of many is a prediction. A state's shares are as the DFT code divides it among the atoms, and another division would give other shares.", "zero_of_the_shifts": "The blank only adds HfO₂ to HfO₂, which should shift nothing, yet its vacuum step lies 0.26 ± 0.05 V from that of the stack with no layer, for an unknown cause. So the zero of these shifts is unsure by about that much, and those from the blank were mostly more negative than the measured ones.", "threshold_shift_of_all_cells_V": {"mean": -0.575, "standard_error": 0.079, "cells": 125, "mean_from_the_stack_with_no_layer": -0.315}, "r2SCAN": {"vacuum_step_hafnia_less_silica_eV": -0.497, "slab_gap_eV": 2.915, "highest_filled_state_shares": {"Si": 0.0, "O": 0.96, "Hf": 0.04, "Li": 0.0, "Nb": 0.0}, "lowest_empty_state_shares": {"Si": 0.02, "O": 0.3, "Hf": 0.0, "Li": 0.0, "Nb": 0.67}, "threshold_shift_V": -1.13, "largest_force_left_eV_per_angstrom": 0.1, "dopants": {"Li": {"effective_coordination_number": 3.41, "oxygen_bond_angstrom": 1.944, "share_of_its_oxygens_on_Si": 0.21, "share_of_its_oxygens_on_Hf": 0.86}, "Nb": {"effective_coordination_number": 4.9, "oxygen_bond_angstrom": 1.967, "share_of_its_oxygens_on_Si": 0.13, "share_of_its_oxygens_on_Hf": 0.78}}, "Si_O_Si_bridges": 43, "oxygens_on_one_Si": 10, "O_O_bonds": 0}, "structure_from_the_learned_potentials": {"cell_angstrom": [10.5, 10.5, 29.0], "elements": "Si Si O O Si O O Si O Si Si Si O O O O Si Si O O O O Si O O O O O Si O Si O O O O O Si O Si O Si O O O O O O O O O Si O Si Si Si Si O Si O O O O O Si Si O O O O O O Si O O O O O O Hf O O O O O Hf O O Hf O Hf O O Hf O O O Hf Hf O Hf Hf O O Hf O O O O Hf Hf O Hf Hf Hf O O O O Hf O O O O O O O Hf O Hf Hf O O Hf O O O O Hf Hf Hf O Hf O O Li Nb O O Li Li O O Nb O Nb O O O O Nb O O O Li", "tags": "10011110111001011101001010100101101010011100011111101000111000010011101011221221211222222111112112122221121222212121111222111111212221212121112211111111111111111111", "positions_angstrom": [[4.022, 4.74, 14.526], [10.06, 7.42, 6.499], [2.42, 7.739, 7.637], [3.207, 8.119, 10.028], [6.876, 9.768, 14.169], [0.688, 3.438, 9.68], [7.154, 5.189, 11.001], [6.4, 3.985, 7.045], [5.583, 9.64, 10.395], [1.76, 1.643, 11.992], [6.6, 1.764, 12.43], [7.18, 6.887, 6.193], [9.618, 8.591, 7.551], [1.98, 0.565, 13.183], [2.889, 2.609, 8.561], [0.81, 9.312, 9.974], [10.199, 3.347, 10.96], [8.028, 4.571, 9.728], [6.654, 5.325, 6.103], [10.267, 4.774, 11.747], [2.307, 5.9, 5.842], [6.117, 7.909, 5.462], [4.104, 3.638, 11.749], [0.992, 3.598, 7.036], [4.157, 4.217, 10.229], [8.722, 7.001, 5.633], [0.934, 6.796, 10.58], [6.251, 1.048, 8.609], [8.091, 9.01, 7.916], [4.211, 4.782, 12.894], [3.432, 8.661, 8.488], [2.184, 0.884, 10.65], [6.18, 0.665, 13.573], [0.709, 1.144, 8.483], [8.704, 3.206, 10.33], [4.889, 4.062, 7.615], [10.012, 6.144, 10.892], [2.571, 5.163, 8.316], [4.986, 8.916, 6.087], [7.98, 2.721, 18.28], [1.56, 0.116, 9.382], [1.838, 8.555, 12.304], [0.806, 8.001, 5.595], [0.138, 6.085, 7.26], [6.625, 2.439, 6.464], [6.853, 8.866, 12.695], [7.244, 1.027, 11.133], [7.46, 9.622, 17.993], [8.369, 9.999, 14.649], [9.207, 5.69, 9.551], [5.426, 8.821, 11.782], [2.778, 10.134, 8.48], [1.718, 8.182, 10.736], [1.266, 2.675, 8.37], [3.678, 4.028, 8.682], [6.469, 0.862, 6.984], [5.276, 2.534, 11.904], [2.732, 9.602, 13.18], [2.919, 9.217, 14.701], [7.447, 4.266, 8.245], [7.717, 10.283, 6.928], [4.834, 8.659, 7.693], [3.55, 8.438, 5.4], [6.757, 0.136, 9.878], [1.484, 5.181, 7.09], [7.299, 7.582, 7.678], [0.198, 2.141, 11.938], [7.935, 9.614, 9.402], [10.128, 9.89, 17.613], [5.354, 0.035, 6.06], [5.487, 7.206, 11.687], [2.321, 7.546, 6.023], [7.652, 6.156, 14.017], [4.285, 6.237, 15.053], [3.642, 4.38, 23.548], [6.087, 7.874, 23.596], [4.663, 8.832, 17.595], [6.407, 6.122, 21.784], [7.524, 0.874, 22.064], [2.585, 4.272, 20.017], [3.686, 6.119, 21.588], [10.227, 4.492, 19.96], [2.59, 7.708, 19.929], [8.941, 9.622, 21.587], [7.524, 4.373, 22.07], [8.895, 7.874, 23.545], [3.641, 0.875, 23.539], [2.275, 7.871, 22.066], [6.082, 0.869, 23.589], [1.142, 0.899, 18.092], [5.061, 7.874, 19.888], [5.121, 3.604, 15.022], [9.023, 9.721, 19.431], [4.195, 9.544, 12.495], [8.888, 0.876, 23.54], [2.093, 7.578, 16.497], [6.942, 2.931, 15.164], [10.189, 6.122, 23.173], [10.214, 1.022, 19.599], [2.276, 4.373, 22.07], [4.94, 9.62, 23.168], [6.406, 2.624, 21.782], [1.161, 9.622, 21.786], [9.0, 5.879, 16.111], [0.765, 1.44, 16.0], [6.086, 4.369, 23.6], [7.708, 0.804, 19.949], [8.934, 2.627, 21.588], [4.938, 6.12, 23.176], [2.272, 0.874, 22.068], [3.685, 2.63, 21.589], [6.35, 7.879, 18.438], [7.527, 7.872, 22.069], [6.535, 4.488, 18.317], [1.156, 6.121, 21.779], [10.438, 6.06, 17.755], [9.758, 7.794, 16.073], [5.356, 6.146, 17.971], [9.231, 6.254, 19.511], [8.893, 4.38, 23.546], [3.688, 9.62, 21.583], [1.155, 2.622, 21.778], [2.466, 0.938, 19.865], [2.05, 9.596, 18.069], [5.378, 2.827, 17.887], [7.777, 4.549, 19.919], [1.147, 3.325, 16.231], [10.169, 4.449, 15.527], [10.188, 9.621, 23.175], [4.064, 8.07, 15.799], [0.837, 7.87, 23.596], [0.831, 0.874, 23.597], [4.937, 2.622, 23.175], [7.463, 4.458, 16.319], [0.836, 4.37, 23.596], [5.024, 4.411, 19.737], [3.644, 7.873, 23.538], [3.625, 9.46, 19.392], [10.186, 2.623, 23.173], [6.609, 1.089, 18.2], [4.908, 0.677, 19.194], [3.804, 2.638, 19.402], [6.411, 9.621, 21.776], [8.934, 6.124, 21.587], [1.238, 4.757, 18.838], [7.265, 6.619, 12.319], [2.778, 5.689, 18.056], [7.818, 7.911, 19.954], [4.084, 2.81, 16.433], [10.07, 0.403, 14.781], [2.684, 2.942, 12.105], [7.887, 6.365, 17.909], [9.391, 2.858, 19.533], [2.664, 2.431, 17.657], [0.621, 8.017, 17.433], [8.981, 7.144, 11.688], [6.848, 1.32, 16.22], [2.687, 4.03, 15.146], [7.558, 2.771, 13.269], [3.806, 6.034, 19.447], [5.848, 8.91, 15.104], [10.299, 8.019, 19.354], [0.22, 2.975, 18.088], [8.655, 9.42, 16.367]]}, "structure_after_r2SCAN": {"cell_angstrom": [10.5, 10.5, 29.0], "elements": "Si Si O O Si O O Si O Si Si Si O O O O Si Si O O O O Si O O O O O Si O Si O O O O O Si O Si O Si O O O O O O O O O Si O Si Si Si Si O Si O O O O O Si Si O O O O O O Si O O O O O O Hf O O O O O Hf O O Hf O Hf O O Hf O O O Hf Hf O Hf Hf O O Hf O O O O Hf Hf O Hf Hf Hf O O O O Hf O O O O O O O Hf O Hf Hf O O Hf O O O O Hf Hf Hf O Hf O O Li Nb O O Li Li O O Nb O Nb O O O O Nb O O O Li", "tags": "10011110111001011101001010100101101010011100011111101000111000010011101011221221211222222111112112122221121222212121111222111111212221212121112211111111111111111111", "positions_angstrom": [[3.912, 4.706, 14.466], [10.06, 7.42, 6.499], [2.42, 7.739, 7.637], [3.174, 8.11, 10.021], [6.745, 9.737, 14.104], [0.678, 3.438, 9.672], [7.11, 5.164, 10.961], [6.4, 3.985, 7.045], [5.534, 9.623, 10.329], [1.731, 1.646, 11.956], [6.52, 1.734, 12.398], [7.18, 6.887, 6.193], [9.618, 8.591, 7.551], [1.988, 0.604, 13.158], [2.889, 2.609, 8.561], [0.778, 9.286, 9.91], [10.18, 3.336, 10.947], [8.015, 4.557, 9.727], [6.654, 5.325, 6.103], [10.244, 4.754, 11.748], [2.307, 5.9, 5.842], [6.117, 7.909, 5.462], [4.067, 3.64, 11.706], [0.992, 3.598, 7.036], [4.169, 4.242, 10.205], [8.722, 7.001, 5.633], [0.898, 6.783, 10.593], [6.251, 1.048, 8.609], [8.091, 9.01, 7.916], [4.152, 4.786, 12.841], [3.432, 8.661, 8.488], [2.156, 0.849, 10.637], [6.048, 0.632, 13.508], [0.709, 1.144, 8.483], [8.691, 3.187, 10.313], [4.889, 4.062, 7.615], [9.976, 6.132, 10.91], [2.571, 5.163, 8.316], [4.986, 8.916, 6.087], [7.803, 2.725, 18.185], [1.542, 0.098, 9.365], [1.758, 8.594, 12.27], [0.806, 8.001, 5.595], [0.138, 6.085, 7.26], [6.625, 2.439, 6.464], [6.758, 8.838, 12.629], [7.199, 0.999, 11.121], [7.29, 9.631, 17.881], [8.235, 9.984, 14.569], [9.199, 5.669, 9.554], [5.344, 8.787, 11.705], [2.778, 10.134, 8.48], [1.674, 8.175, 10.712], [1.266, 2.675, 8.37], [3.678, 4.028, 8.682], [6.469, 0.862, 6.984], [5.213, 2.517, 11.857], [2.682, 9.621, 13.132], [2.862, 9.241, 14.649], [7.447, 4.266, 8.245], [7.717, 10.283, 6.928], [4.834, 8.659, 7.693], [3.55, 8.438, 5.4], [6.729, 0.115, 9.868], [1.484, 5.181, 7.09], [7.299, 7.582, 7.678], [0.166, 2.116, 11.907], [7.92, 9.602, 9.402], [9.958, 9.91, 17.494], [5.354, 0.035, 6.06], [5.412, 7.18, 11.585], [2.321, 7.546, 6.023], [7.517, 6.122, 13.95], [4.155, 6.196, 15.012], [3.462, 4.399, 23.426], [5.907, 7.894, 23.474], [4.494, 8.852, 17.5], [6.227, 6.142, 21.662], [7.344, 0.894, 21.942], [2.412, 4.296, 19.88], [3.506, 6.139, 21.466], [10.063, 4.512, 19.855], [2.403, 7.726, 19.795], [8.761, 9.641, 21.465], [7.344, 4.393, 21.948], [8.715, 7.894, 23.422], [3.461, 0.895, 23.417], [2.095, 7.891, 21.943], [5.902, 0.889, 23.467], [0.959, 0.923, 17.988], [4.887, 7.896, 19.783], [5.009, 3.573, 14.955], [8.852, 9.74, 19.318], [4.124, 9.523, 12.414], [8.708, 0.896, 23.418], [1.919, 7.612, 16.364], [6.843, 2.932, 15.11], [10.009, 6.142, 23.051], [10.035, 1.045, 19.489], [2.096, 4.393, 21.948], [4.76, 9.64, 23.045], [6.226, 2.644, 21.659], [0.981, 9.642, 21.664], [8.876, 5.88, 16.039], [0.588, 1.449, 15.872], [5.906, 4.389, 23.477], [7.528, 0.811, 19.832], [8.754, 2.647, 21.465], [4.758, 6.14, 23.053], [2.092, 0.894, 21.946], [3.505, 2.65, 21.467], [6.19, 7.894, 18.349], [7.347, 7.891, 21.947], [6.362, 4.499, 18.213], [0.976, 6.141, 21.656], [10.289, 6.064, 17.659], [9.604, 7.8, 15.976], [5.195, 6.168, 17.874], [9.067, 6.277, 19.403], [8.713, 4.399, 23.423], [3.508, 9.639, 21.461], [0.975, 2.642, 21.656], [2.282, 0.967, 19.74], [1.874, 9.623, 17.957], [5.202, 2.831, 17.792], [7.618, 4.564, 19.796], [0.999, 3.316, 16.111], [10.024, 4.448, 15.41], [10.008, 9.641, 23.052], [3.928, 8.031, 15.74], [0.657, 7.89, 23.473], [0.651, 0.894, 23.475], [4.757, 2.642, 23.052], [7.34, 4.463, 16.247], [0.656, 4.39, 23.474], [4.858, 4.432, 19.629], [3.464, 7.893, 23.416], [3.447, 9.48, 19.277], [10.006, 2.642, 23.05], [6.43, 1.089, 18.106], [4.727, 0.682, 19.087], [3.619, 2.662, 19.283], [6.231, 9.64, 21.654], [8.754, 6.144, 21.465], [1.063, 4.776, 18.705], [7.184, 6.609, 12.259], [2.622, 5.726, 17.924], [7.647, 7.933, 19.844], [3.94, 2.692, 16.306], [9.918, 0.365, 14.734], [2.628, 2.964, 12.011], [7.725, 6.384, 17.809], [9.218, 2.886, 19.428], [2.492, 2.437, 17.533], [0.467, 8.047, 17.332], [8.934, 7.117, 11.693], [6.707, 1.317, 16.13], [2.552, 3.996, 15.015], [7.483, 2.737, 13.225], [3.637, 6.054, 19.324], [5.726, 8.86, 15.025], [10.12, 8.047, 19.243], [0.047, 3.003, 17.965], [8.475, 9.404, 16.289]]}, "run_times": ["melt and quench of 2 cells with the learned potential PET-MAD, 64 runs (164 atoms): 2,127 to 5,883 s each on 4 vCPUs (AMD EPYC, Intel Xeon).", "r²SCAN relaxation, 125 runs (164 atoms): 100 to 627 s each on 16 vCPUs (AMD EPYC, Intel Xeon).", "HSE06 single point, 4 runs (164 atoms): 667 to 823 s each on 16 vCPUs (AMD EPYC, Intel Xeon)."]}